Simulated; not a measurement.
{"film": "amorphous InGaZnO₄ of low density (5.53 g/cm³)", "defect": "one added H", "method": "Plane-wave PAW DFT in VASP 6.6.1, with the potentials In_d, Ga_d_GW, Zn, O and H, at 450 eV, in a periodic amorphous cell of about 72 metal atoms, made self-consistent at the one k-point (¼, ¼, ¼). Each run begins with a rough one in PBEsol, which in a charged cell gives a BRMIX warning, as it starts from neutral atoms. Every run is a single point at a structure that r²SCAN relaxed in our DFT code, in a cell that a learned potential had quenched. A defect's structure is a minimum from a search about one site. It needn't be the lowest there, nor its charge the stable one. The cell has one defect for about 100 O, and a uniform background cancels any charge. Its O are matched to the perfect film's by the least movement, which also names any vacant site, and a distance from the defect is from the nearest of that site and its H. The O K edge is the absorption of X-rays by one O's 1s electron, in the dipole approximation, as the mean of three polarisations. The cell is made self-consistent, without spin, with a whole 1s electron or half of one taken from that O and from the cell, in the meta-GGA r²SCAN or LAK. With that density held, the empty levels are found at four special k-points. A line's energy is its level, plus the cost in total energy of the whole hole in the same functional, plus one constant for each method, which puts crystalline ZnO's highest peak at 537.6 eV, the median of seven published spectra, which span 1.1 eV. Lines are Gaussians, 1 eV wide at half height, and there are no vibrations or excitations of a second electron. Everything is for 528 to 548 eV. The edge is where the cross-section first reaches 0.25 Mb, the mean energy is weighted by it, and a peak is a maximum that stands out by 3% of the highest. An initial-state shift is the depth of r²SCAN's 1s level with no hole, less the mean in the perfect cell. For that, the levels of the half of the atoms that lie furthest from the defect are aligned with the perfect cell's. The O is the hydroxyl's, or at a vacancy the one within 4 Å whose level the vacancy changes most, up or down. It's compared with the O at the same site of the perfect film. A film's spectrum would be the mean over all its O. The initial-state shifts aren't corrected for the charged defect's periodic images or background. In, Ga and Zn count as bonded to O within 2.65, 2.35 and 2.5 Å, and to H within 2.45, 2.2 and 2.25, and H to O within 1.3.", "film's_making": "The film is modelled by 8 cubic, periodic and stoichiometric cells of 168 atoms, with no surface and no hydrogen of their own. A learned potential cooled each from a melt, at 10 K/ps from 1,900 to 700 K, in a swollen box that it then released, which left it less dense, with wider voids. r²SCAN relaxed the cells to zero pressure, though a cube keeps a shear stress of about 1 GPa, and aged them: it put a vacancy (neutral, and +2) or a proton at each O, or a hydride beside each metal atom, relaxed, undid that and relaxed again, and kept any form that was over 0.04 eV lower with no O–O or metal–metal bond. A wider search can still find lower ones. A sputtered or ALD film isn't made so, and its structure may differ.", "known_errors": "At three sites in r²SCAN with a whole hole, a 3×3×3 mesh in place of the four k-points changed the cross-section by 1% on average, and moved the edge and peaks by at most 0.1 eV, though a faint peak can come or go. No larger cell was tried, and no second code has repeated a spectrum.", "lab_check": "Six measured peaks of crystalline β-Ga₂O₃, In₂O₃ and Mg(OH)₂ were compared with our nearest ones. On the scale that we had fixed beforehand, from the highest peaks of ZnO and MgO, r²SCAN's with a whole hole were 1.0 eV off on average, or 30% of the peaks' spacing, which misses our bar of 15%. That matched different peaks of MgO, so after seeing the spectra we set the scale here on ZnO alone. On it the miss is 0.5 eV (15%) with a whole hole in either functional, which is no fresh test. Half a hole does as well on the oxides, but gives no separate first peak in the hydroxide. The heights weren't checked, and we found no measured spectrum of a film like these or of a defect.", "series": "O K edges: added H atoms in amorphous InGaZnO₄ of low density (5.53 g/cm³)", "cell": {"name": "cell 2, site 81", "atoms_with_no_defect": "In24 Ga24 Zn24 O96", "side_Å": 12.94, "film's_density_g/cm³": 5.53}, "charge": "+1", "hydrogen_is": "a hydroxyl", "atoms_within_4_Å_of_the_defect_or_described_below,_by_their_numbers_in_this_cell,_xyz_in_Å": "H 168: 0.00 0.00 0.00; O 81: -0.59 -0.12 -0.78; O 130: 1.04 0.10 1.27; Ga 35: 0.63 1.94 1.39; In 3: 2.42 -1.09 0.11; In 15: -2.24 -1.37 -0.45; In 6: -0.86 1.14 -2.45; O 92: 1.29 -2.30 -1.18; O 77: -1.19 2.12 1.83; Zn 62: -2.07 0.32 2.25; O 124: -3.19 -0.02 0.83; O 164: 0.97 3.17 0.09; Ga 39: 0.28 -1.91 -2.70; Zn 50: 0.83 -0.72 3.25; O 94: -1.40 -2.39 -2.12; O 95: -1.58 -3.02 0.76; O 87: 0.87 2.24 -2.60; O 137: -2.12 2.45 -1.44; Zn 67: 0.11 -3.56 -0.33; O 123: 0.18 -0.40 -3.74; O 139: -0.98 -0.23 3.67; O 82: 3.55 -0.15 -1.42", "O": "atom 81", "is": "a hydroxyl's O", "neighbours_(and_how_many_O_each_metal_has)": "In at 2.10 Å (5 O), In at 2.10 Å (6 O); H at 0.990 Å", "from_the_defect_Å": 0.99, "in_the_perfect_film": "Ga at 1.89 Å (4 O), In at 2.10 Å (5 O), In at 2.11 Å (6 O)", "moved_from_there_Å": 0.33, "initial-state_shift_in_r²SCAN_eV": 0.33, "of_which_the_change_from_the_perfect_film_eV": 0.37, "absorption_in_the_perfect_film": {"cross-section_in_Mb_at_every_0.5_eV_from_528_eV": {"r²SCAN, whole hole": "0.00 0.00 0.00 0.00 0.00 0.01 0.05 0.13 0.29 0.57 0.84 0.94 0.86 0.76 0.71 0.72 0.78 0.88 0.92 0.80 0.71 0.69 0.71 0.72 0.69 0.60 0.47 0.37 0.31 0.29 0.28 0.27 0.25 0.26 0.29 0.28 0.30 0.33 0.36 0.37 0.34", "r²SCAN, half a hole": "0.00 0.00 0.00 0.00 0.01 0.03 0.08 0.18 0.33 0.55 0.76 0.84 0.78 0.73 0.73 0.78 0.89 1.05 1.05 0.94 0.91 0.95 0.98 0.95 0.91 0.77 0.61 0.50 0.42 0.40 0.37 0.33 0.32 0.33 0.32 0.32 0.36 0.40 0.41 0.39 0.35", "LAK, whole hole": "0.00 0.00 0.00 0.00 0.00 0.02 0.06 0.14 0.31 0.58 0.83 0.90 0.82 0.74 0.72 0.73 0.77 0.85 0.87 0.76 0.67 0.65 0.68 0.71 0.69 0.59 0.46 0.36 0.31 0.28 0.28 0.28 0.26 0.26 0.28 0.28 0.30 0.34 0.36 0.35 0.33"}, "peaks_in_eV_(and_Mb)": {"r²SCAN, whole hole": "533.4 (0.94), 536.9 (0.92), 539.4 (0.72)", "r²SCAN, half a hole": "533.5 (0.84), 536.7 (1.08), 538.9 (0.98), 546.9 (0.41)", "LAK, whole hole": "533.4 (0.90), 536.8 (0.87), 539.5 (0.71), 547.0 (0.36)"}, "edge_eV": {"r²SCAN, whole hole": 531.92, "r²SCAN, half a hole": 531.76, "LAK, whole hole": 531.87}, "mean_energy_eV": {"r²SCAN, whole hole": 538.31, "r²SCAN, half a hole": 538.58, "LAK, whole hole": 538.3}}, "absorption_with_the_defect": {"cross-section_in_Mb_at_every_0.5_eV_from_528_eV": {"r²SCAN, whole hole": "0.00 0.00 0.00 0.00 0.00 0.00 0.00 0.01 0.03 0.08 0.23 0.45 0.63 0.65 0.60 0.54 0.50 0.57 0.69 0.78 0.94 1.24 1.48 1.42 1.11 0.89 0.78 0.71 0.65 0.51 0.38 0.30 0.27 0.26 0.28 0.31 0.32 0.30 0.30 0.34 0.38", "r²SCAN, half a hole": "0.00 0.00 0.00 0.00 0.00 0.00 0.00 0.02 0.05 0.12 0.25 0.41 0.55 0.59 0.56 0.48 0.47 0.56 0.65 0.68 0.70 0.76 0.88 1.09 1.32 1.35 1.21 1.14 1.15 1.00 0.73 0.54 0.42 0.38 0.40 0.41 0.36 0.34 0.37 0.41 0.44", "LAK, whole hole": "0.00 0.00 0.00 0.00 0.00 0.00 0.00 0.01 0.02 0.08 0.20 0.41 0.60 0.66 0.62 0.56 0.53 0.58 0.69 0.75 0.89 1.23 1.49 1.41 1.09 0.86 0.74 0.67 0.63 0.53 0.40 0.31 0.28 0.26 0.28 0.31 0.32 0.30 0.30 0.33 0.37"}, "peaks_in_eV_(and_Mb)": {"r²SCAN, whole hole": "534.3 (0.66), 539.1 (1.50)", "r²SCAN, half a hole": "534.5 (0.59), 540.3 (1.37)", "LAK, whole hole": "534.4 (0.66), 539.1 (1.50)"}, "edge_eV": {"r²SCAN, whole hole": 533.06, "r²SCAN, half a hole": 533.01, "LAK, whole hole": 533.13}, "mean_energy_eV": {"r²SCAN, whole hole": 539.49, "r²SCAN, half a hole": 540.15, "LAK, whole hole": 539.51}}, "change_from_the_perfect_film_eV": {"edge": {"r²SCAN, whole hole": 1.14, "r²SCAN, half a hole": 1.25, "LAK, whole hole": 1.26}, "mean energy": {"r²SCAN, whole hole": 1.18, "r²SCAN, half a hole": 1.57, "LAK, whole hole": 1.21}}, "run_times": ["r²SCAN ground state, with core levels and field gradients, in VASP, 2 runs (168 to 169 atoms): 1,000 to 1,280 s each on 16 vCPUs (AMD EPYC, Intel Xeon).", "r²SCAN single point with a core hole, and its absorption at that density, in VASP, 2 runs (168 to 169 atoms): 2,433 to 2,486 s each on 16 vCPUs (AMD EPYC, Intel Xeon).", "r²SCAN single point with half a core hole, and its absorption at that density, in VASP, 2 runs (168 to 169 atoms): 2,024 to 2,293 s each on 16 vCPUs (AMD EPYC).", "LAK single point with a core hole, and its absorption at that density, in VASP, 2 runs (168 to 169 atoms): 1,877 to 2,413 s each on 16 vCPUs (AMD EPYC).", "LAK ground state, with core levels and field gradients, in VASP, 2 runs (168 to 169 atoms): 743 to 960 s each on 16 vCPUs (Intel Xeon)."]}